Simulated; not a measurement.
{"formula": "ScTa4C4", "space_group": "I4/m", "property": "relaxed structure and formation energy", "method": {"name": "r²SCAN", "program": "dft", "known_error": "On alloys and other crystals with few anions or none in our tests, it missed measured formation enthalpies by 0.05 eV per atom and volumes by 1.5% on average. Its competing phases and elements may have used one too. Put on one zero, their energies agreed within 0.13 meV per atom in nine of ten, but about one magnetic run in fifty ended in another state."}, "notes": ["A learned potential took the relaxation's first steps, and DFT finished it. No distortion of lower symmetry was looked for, except any that an order of spins or orbitals brings, so the crystal may be unstable against one.", "The values with spin–orbit coupling rest on a further run, with no atom moved. All the others leave it out.", "The hull is built from a list of measured and predicted phases of these elements, in the same method. Most of those were relaxed by a learned potential and then loosely by DFT, which in a few left the potential's cell as it was.", "In our tests the cohesive energies of 22 transition metals missed by 0.4 eV per atom on average, and a compound carries its elements' errors in proportion.", "The states at the Fermi level are averaged over about 0.1 eV.", "The formation energy is relative to hcp Sc (ferromagnetic in r²SCAN, unlike the real metal; the moments lower that metal by about 40 meV per Sc atom), bcc Ta and graphite.", "Our list of phases has no other structure of this formula, so none was compared."], "structure": {"cell": {"a": 7.144, "c": 4.418}, "sites": [["Sc", "2a", 0, 0, 0], ["Ta", "8h", 0.1822, 0.3841, 0], ["C", "8h", 0.0998, 0.6968, 0]], "relaxed_in": "r²SCAN", "before_relaxation": {"source": "a calculated one from the Alexandria database", "space_group": "I4/m", "cell": {"a": 7.177, "c": 4.434}, "sites": [["Sc", "2a", 0, 0, 0], ["Ta", "8h", 0.182, 0.3842, 0], ["C", "8h", 0.1003, 0.6965, 0]]}}, "values": {"formation_energy_eV_per_atom": -0.786, "energy_above_hull_meV_per_atom": 0, "cohesive_energy_eV_per_atom": 8.15, "band_gap_eV": 0.0, "states_at_fermi_level_per_eV_per_atom": 0.18, "unenhanced_sommerfeld_coefficient_mJ_per_K2_per_mol_of_atoms": 0.43, "density_g_per_cm3": 12.03, "volume_Å3_per_atom": 12.53, "magnetic_order": "none", "formation_energy_with_spin_orbit_eV_per_atom": -0.783, "band_gap_with_spin_orbit_eV": 0.0, "states_at_fermi_level_with_spin_orbit_per_eV_per_atom": 0.17, "dimensions_of_bonding": 3, "is_polar": false, "nearest_neighbours_Å": {"Ta–C": 2.1, "Sc–C": 2.28}, "neighbours": {"Sc": "4 C at 2.28 Å and 12 Ta (4 at 3.04 and 8 at 3.27 Å)", "Ta": "5 C (1 at 2.10, 3 at 2.21 and 1 at 2.31 Å), 3 Sc (1 at 3.04 and 2 at 3.27 Å) and 9 Ta at 3.08 to 3.42 Å", "C": "5 Ta (1 at 2.10, 3 at 2.21 and 1 at 2.31 Å) and 1 Sc at 2.28 Å"}, "lowest_mixture_of_other_formulas": [{"formula": "ScTa2C3", "space_group": "Immm", "share_of_atoms": 0.667, "formation_energy_eV_per_atom": -0.83, "structure_is_from": "Alexandria"}, {"formula": "Ta2C", "space_group": "P-3m1", "share_of_atoms": 0.333, "formation_energy_eV_per_atom": -0.698, "structure_is_from": "the Materials Project"}], "energy_above_that_mixture_meV_per_atom": 0}, "notes_on_the_results": {"notes": ["Through its 4 C, Sc shares edges with 4 Ta, and corners with 12 Ta. Through its 5 C, Ta shares edges with 1 Sc and 7 Ta, and corners with 3 Sc and 6 Ta (Ta–C–Ta 98 to 173°).", "The relaxed crystal is itself among the listed phases, one from Alexandria.", "No lower state came from starting with parallel spins."]}, "run_times": {"relaxation_and_ground_state": ["The learned potential PET-MAD, first guess at the structure, which DFT may not use (9 atoms): 12 s on 4 vCPUs (AMD EPYC).", "r²SCAN single point, 5 runs (9 atoms): from 5 s (96 k-points, spin-polarised) to 11 s (768 k-points) on 4 vCPUs, summing to 38 s.", "r²SCAN relaxation (9 atoms, 320 k-points, 5 steps): 15 s on 4 vCPUs (Intel Xeon 6975P-C).", "r²SCAN single point with band energies (9 atoms, 384 k-points, bands at 282 k-points): 22 s on 4 vCPUs (Intel Xeon Platinum 8488C).", "r²SCAN single point with density of states (9 atoms, 192 k-points, 1,536-point k-mesh for the density of states): 19 s on 4 vCPUs (Intel Xeon Platinum 8259CL).", "r²SCAN+SOC single point with density of states (9 atoms, 192 k-points, 1,536-point k-mesh for the density of states): 15 s on 16 vCPUs (AMD EPYC).", "Together these used 11 vCPU-minutes."]}}